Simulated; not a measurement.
{"formula": "K2TeClF5", "space_group": "P2_1/c", "property": "spin–orbit splittings at the band edges", "method": {"name": "r²SCAN with spin–orbit coupling", "program": "dft", "known_error": "In our tests on 11 semiconductors with no atom heavier than tellurium, r²SCAN's split-off energies were typically 5% under the measured ones (in Carrier and Wei, arXiv:cond-mat/0403409), while its gaps are usually too narrow, and its spin splittings have had only one test against measurement (Sakano et al., arXiv:1205.3005)."}, "notes": ["The bands, and so the gap, were made self-consistent with spin–orbit coupling, with no atom moved.", "The crystal has an inversion, which with time reversal keeps every level twofold, so no band's spins are split.", "The remaining notes are on the crystal's structure and ground state.", "The gap of a halide in r²SCAN is typically 25 to 35% too narrow, by our tests.", "With spin–orbit coupling a gap in r²SCAN is usually too narrow, so it needn't be nearer the real one than the gap without."], "caution": "The crystal's structure or ground state is in some doubt; see the notes after the results.", "values": {"r²SCAN_gap_without_the_coupling_eV": 5.25, "r²SCAN_gap_with_the_coupling_eV": 5.09, "valence_top_at": "Γ", "conduction_bottom_at": "Γ", "valence_spin_splitting_meV": 0, "valence_spin_splitting_coefficient_α_eV_Å": 0, "conduction_spin_splitting_meV": 0, "conduction_spin_splitting_coefficient_α_eV_Å": 0}, "structure": {"cell": {"a": 4.549, "b": 10.495, "c": 15.427, "beta": 106.06}, "sites": [["K", "4e", 0.1477, 0.0772, 0.3943], ["K", "4e", 0.1791, 0.6564, 0.4217], ["Te", "4e", 0.3287, 0.6315, 0.6809], ["Cl", "4e", 0.3339, 0.1302, 0.5983], ["F", "4e", 0.071, 0.139, 0.9015], ["F", "4e", 0.1196, 0.0057, 0.2278], ["F", "4e", 0.1292, 0.7427, 0.2407], ["F", "4e", 0.3575, 0.504, 0.5863], ["F", "4e", 0.3675, 0.7256, 0.0978]], "relaxed_in": "r²SCAN", "starting_structure": "a measured one from the Crystallography Open Database"}, "ground_state": {"method": "r²SCAN", "program": "dft", "energy_above_hull_meV_per_atom": 0, "magnetic_order": "none"}, "notes_on_the_results": {"notes": ["Without the coupling, neither edge is a threefold level that lies clear of the other bands, so no split-off energy is given.", "The remaining notes are on the crystal's structure and ground state.", "The ground state's band edges weren't searched for again with spin–orbit coupling, so its gap with that may be too wide."]}, "run_times": {"this_property": ["r²SCAN+SOC single point with band energies (36 atoms, 16 k-points, with a search for the band edges over many further k-points): 35 s on 16 vCPUs (AMD EPYC)."]}}